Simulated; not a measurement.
{"formula": "PuPb3", "space_group": "Pm-3m", "property": "Bader charges", "method": {"name": "r²SCAN, with Bader's analysis of the density", "program": "our DFT code", "known_error": "In our tests on over 100 crystals, our DFT code's and VASP's mean charges of an element differed by 0.01 e in the median, and by about 0.3 e at most, in perchlorates, where our DFT code's match a calculation with all the electrons."}, "notes": ["A Bader charge is not an oxidation state: in a salt it's usually smaller, and in an alloy it also counts how the atoms share the space.", "Our own script averages the atoms' charges, and gives any maximum of the density on a bond between two like atoms of a non-metal or metalloid to those atoms.", "Electrons between the atoms, as in an electride, count as an atom's unless the density has a maximum there.", "The values leave out spin–orbit coupling.", "The remaining notes are on the crystal's structure and ground state.", "A partly filled 5f shell has several states in r²SCAN, and a calculation can end in one that is up to 0.1 eV per atom above the lowest, with another gap and another ranking of the magnetic orders. In our tests, r²SCAN's volumes for metals with moments on plutonium ran from 6% too small to 10% too large.", "The ground state's moments on plutonium are the spins alone, without the orbital moments that spin–orbit coupling brings. The real moments on plutonium, and their order, may be quite different, and in many such metals they vanish.", "DFT can miss strong correlation in the 5f bands of plutonium, so the real states at the Fermi level may be quite different.", "r²SCAN can give a metal moments that are too large, or that the real one lacks, and can choose the wrong order."], "values": {"mean_charges_e": {"Pu": 1.17, "Pb": -0.39}, "mean_basin_volumes_Å3": {"Pu": 24.4, "Pb": 30.2}}, "structure": {"cell": {"a": 4.863}, "sites": [["Pu", "1a", 0, 0, 0], ["Pb", "3c", 0, 0.5, 0.5]], "relaxed_in": "r²SCAN", "starting_structure": "a measured one from the Crystallography Open Database"}, "ground_state": {"method": "r²SCAN", "program": "our DFT code", "energy_above_hull_meV_per_atom": 0, "magnetic_order": "antiferromagnetic"}, "run_times": {"this_property": ["Our DFT code, r²SCAN single point with Bader charges (8 atoms, 384 k-points, spin-polarised): 30 s on 4 vCPUs (AMD EPYC)."]}}